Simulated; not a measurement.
{"formula": "LaMg3Bi3", "space_group": "R-3", "property": "point defect", "of": {"defect": "La vacancy"}, "method": {"name": "HSE06 supercell at one k-point, with the atoms held where r²SCAN+rVV10 left them after a search in PBEsol, and corrected for its size", "program": "VASP 6.6.1, with our DFT code for the band gap and the permittivities, and pydefect 0.10.1 for the correction"}, "notes": ["Charges from +1 to −3 were calculated, in a supercell of 56 atoms whose images lie 12.2 Å apart. There, at one mean-value k-point, away from Γ, VASP relaxed 20 defect structures with PBEsol, and then, with r²SCAN+rVV10, the best at each charge that the defect held. A relaxation stops, often at its first step in the second functional, once it is predicted to gain under 4 meV more in the first or 8 meV in the second, and that gain is counted. One that runs out of steps may have up to 50 meV left. The size correction (after Kumagai and Oba) uses a static permittivity of 18 to 24 by axis.", "A shallow level's depth isn't the hybrid's own, since the model takes its mass and permittivity from the study in r²SCAN.", "The remaining notes are on the crystal's structure and ground state.", "Without spin–orbit coupling, the gap in r²SCAN+rVV10 of a compound of Pb, Bi or Po can be far wider than the real one, as it is in PbTe and Bi₂Te₃.", "With spin–orbit coupling a gap in r²SCAN+rVV10 is usually too narrow, so it needn't be nearer the real one than the gap without."], "caution": "Some of these results are doubtful; see the notes after them.", "values": {"host_band_gap_eV": 1.04, "stable_charges": [0, -1, -2, -3], "transition_levels": [{"charges": "0/-1", "above_valence_band_eV": 0.01, "below_conduction_band_eV": 1.03, "kind": "shallow acceptor"}, {"charges": "-1/-2", "above_valence_band_eV": 0.05, "below_conduction_band_eV": 1.0, "kind": "shallow acceptor"}, {"charges": "-2/-3", "above_valence_band_eV": 0.11, "below_conduction_band_eV": 0.93, "kind": "shallow acceptor"}]}, "structure": {"cell": {"a": 8.25, "c": 22.95}, "sites": [["La", "6c", 0, 0, 0.1663], ["Mg", "18f", 0.0022, 0.3343, 0.6235], ["Bi", "18f", 0.0014, 0.3319, 0.42]], "relaxed_in": "r²SCAN+rVV10", "starting_structure": "a guess, made by putting other elements into another crystal's structure, and relaxing or resizing it with learned potentials"}, "ground_state": {"method": "r²SCAN+rVV10", "program": "our DFT code", "energy_above_hull_meV_per_atom": 0, "magnetic_order": "none"}, "notes_on_the_results": {"notes": ["VASP then ran HSE06 on three of the defect's structures and on the perfect cell, with the atoms held. Those are the states that were stable in r²SCAN or might become so, and the hybrid hasn't tested any other charge. The valence-band top is the perfect cell's highest level, moved by r²SCAN's step from its k-point to the true top, and the gap of 1.0 eV is HSE06's by our DFT code. These values leave out spin–orbit coupling, which narrows the ground state's gap by 0.48 eV.", "As the Fermi level rises through the gap, the defect's charge goes from 0 to −1, then −2, then −3. (0/−1) is shallow: no deeper state of its hole was found, and a hydrogen-like model with a calculated band mass of 0.35 free-electron masses binds it by roughly 0.012 eV. (−1/−2) is shallow: no deeper state of its hole was found, and a hydrogen-like model with a calculated band mass of 0.35 free-electron masses binds it by roughly 0.047 eV. (−2/−3) is shallow: no deeper state of its hole was found, and a hydrogen-like model with a calculated band mass of 0.35 free-electron masses binds it by roughly 0.11 eV. No positive state was found to be stable in the gap (though +1 misses by only 0.15 eV).", "Counting from the valence-band top, the study from r²SCAN+rVV10's energies, in the same gap, has (0/−1) shallow, about 0.012 eV from the valence-band top by a hydrogen-like model; (−1/−2) shallow, about 0.047 eV from the valence-band top by a hydrogen-like model; (−2/−3) shallow, about 0.11 eV from the valence-band top by a hydrogen-like model.", "At a charge of −3, its 6 nearest Bi (at first 3.31 Å away) move about 0.05 Å inwards, and its 6 nearest Mg (at first 3.94 to 3.97 Å away) move about 0.1 Å inwards.", "In HSE06 some of the charge is in a band at a charge of −2, so that state is left out.", "At a charge of −1 or above, the vacancy's holes can bond the anions around it in many ways. So further starting structures brought those anions together, or moved one towards the empty site. The most promising new structures, if any, were also relaxed in r²SCAN+rVV10, and count where it finds them clearly lower. A still lower one isn't ruled out. Much of the conduction-band bottom lies on La, whose 4f levels r²SCAN+rVV10 misplaces, so the defect's levels are less sure than usual.", "These further numbers aren't settled. A state at a charge of −2 isn't counted, since some of the charge is in a band. If it is counted, then by HSE06's own states, at +1, −2 and −3, (−2/−3) lies 0.30 eV above the valence-band top. The energy of so spread a hole depends on the cell. At its one k-point, the perfect crystal's highest filled level lies 0.16 eV below the valence-band top, and the hole gains up to 0.07 eV by exchange with itself."], "on_the_method": {"known_error": "This sort of defect wasn't checked systematically, but donors' levels deeper than 0.1 eV were 0.3 eV from measured ones on average, and anion vacancies' 0.5 eV."}}, "run_times": {"this_property": ["Our DFT code, r²SCAN single point, 2 runs (14 atoms): 7 s (25 k-points) and 18 s (98 k-points) on 4 vCPUs (AMD EPYC).", "Our DFT code, r²SCAN single point with band energies, 2 runs (14 atoms, 25 k-points): 8 s (bands at 32 k-points) and 15 s (bands at 44 k-points) on 16 vCPUs (AMD EPYC).", "Our DFT code, r²SCAN single point with band energies (14 atoms, 25 k-points, bands at 15 k-points): 11 s on 4 vCPUs (AMD EPYC).", "Our DFT code, HSE06 single point with band energies (14 atoms, 50 k-points, bands at 1 k-point): 2.5 min on 16 vCPUs (AMD EPYC).", "Our DFT code, r²SCAN single point with band energies (14 atoms, 50 k-points, bands at 4 k-points): 26 s on 4 vCPUs (Intel Xeon).", "Our DFT code, r²SCAN DFPT Γ-point phonons, permittivity and Born charges with their ground state (14 atoms, 4×4×4 k-mesh, 6×6×6 k-mesh for the density and further k-points of its own for the field's response): 3.4 min on 16 vCPUs (AMD EPYC).", "pydefect, finite-size charge corrections, 24 runs: 2 to 3 s each on 4 vCPUs, summing to 53 s.", "Its runs, timed or not, include those on the perfect crystal, and the semilocal search for the defect's structures."]}}